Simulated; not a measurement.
{"formula": "Ba2Rh4Si5", "space_group": "Cmcm", "property": "relaxed structure and formation energy", "method": {"name": "r²SCAN", "program": "dft", "known_error": "On alloys and other crystals with few anions or none in our tests, it missed measured formation enthalpies by 0.05 eV per atom and volumes by 1.5% on average. Its competing phases and elements may have used any of our builds. Put on one zero, their energies agreed within 0.13 meV per atom in nine of ten, but about one magnetic run in fifty ended in another state."}, "notes": ["A learned potential took the relaxation's first steps, and DFT finished it. No distortion of lower symmetry was looked for, except any that an order of spins or orbitals brings, so the crystal may be unstable against one.", "The hull is built from a list of measured and predicted phases of these elements, in the same method. Most of those were relaxed by a learned potential and then loosely by DFT, which in a few left the potential's cell as it was.", "In our tests the cohesive energies of 22 transition metals missed by 0.4 eV per atom on average, and a compound carries its elements' errors in proportion.", "A label such as Rh1 counts that element's sites, in the structure's order.", "The formation energy is relative to bcc Ba, fcc Rh and diamond Si.", "Our list of phases has no other structure of this formula, so none was compared."], "caution": "Some of these results are doubtful; see the notes after them.", "values": {"formation_energy_eV_per_atom": -0.808, "energy_above_hull_meV_per_atom": 65, "cohesive_energy_eV_per_atom": 5.28, "band_gap_eV": 0.0, "states_at_fermi_level_per_eV_per_atom": 0.18, "unenhanced_sommerfeld_coefficient_mJ_per_K2_per_mol_of_atoms": 0.43, "density_g_per_cm3": 6.59, "volume_Å3_per_atom": 18.93, "magnetic_order": "none", "dimensions_of_bonding": 3, "is_polar": false, "nearest_neighbours_Å": {"Rh–Si": 2.33, "Ba–Si": 3.31}, "neighbours": {"Ba": "10 Si at 3.31 to 3.62 Å, 4 Rh (2 at 3.38 and 2 at 3.57 Å) and 2 Ba at 3.48 Å", "Rh1": "5 Si at 2.36 to 2.59 Å, 3 Rh (1 at 2.65 and 2 at 2.96 Å) and 2 Ba at 3.38 Å", "Rh2": "5 Si at 2.33 to 2.54 Å, 3 Rh (1 at 2.74 and 2 at 2.96 Å) and 2 Ba at 3.57 Å", "Si1": "4 Rh (2 at 2.54 and 2 at 2.59 Å), 4 Si (2 at 2.89 and 2 at 2.99 Å) and 4 Ba at 3.62 Å", "Si2": "4 Rh (1 at 2.36, 1 at 2.40 and 2 at 2.42 Å), 2 Si at 2.64 and 2.89 Å and 4 Ba (2 at 3.31 and 2 at 3.56 Å)", "Si3": "4 Rh (1 at 2.33, 1 at 2.43 and 2 at 2.46 Å), 1 Si at 2.99 Å and 4 Ba (2 at 3.38 and 2 at 3.45 Å)"}, "lowest_mixture_of_other_formulas": [{"formula": "BaRh2Si2", "space_group": "P2_1/c", "share_of_atoms": 0.739, "formation_energy_eV_per_atom": -0.959, "structure_is_from": "the Materials Project"}, {"formula": "Rh3Si4", "space_group": "Pnma", "share_of_atoms": 0.159, "formation_energy_eV_per_atom": -0.739, "structure_is_from": "the Materials Project"}, {"formula": "BaSi2", "space_group": "Pnma", "share_of_atoms": 0.102, "formation_energy_eV_per_atom": -0.456, "structure_is_from": "the Materials Project"}], "energy_above_that_mixture_meV_per_atom": 65}, "structure": {"cell": {"a": 11.097, "b": 6.622, "c": 11.332}, "sites": [["Ba", "8e", 0.2019, 0, 0], ["Rh", "8f", 0, 0.306, 0.1329], ["Rh", "8g", 0.1234, 0.6472, 0.25], ["Si", "4c", 0, 0.9707, 0.25], ["Si", "8f", 0, 0.3461, 0.5742], ["Si", "8g", 0.1864, 0.2957, 0.25]], "relaxed_in": "r²SCAN", "before_relaxation": {"source": "a guess, made by putting other elements into a known structure and scaling its cell", "space_group": "Cmcm", "cell": {"a": 11.038, "b": 6.63, "c": 11.312}, "sites": [["Ba", "8e", 0.202, 0, 0], ["Rh", "8f", 0, 0.3057, 0.135], ["Rh", "8g", 0.1216, 0.6469, 0.25], ["Si", "4c", 0, 0.9781, 0.25], ["Si", "8f", 0, 0.3409, 0.5714], ["Si", "8g", 0.1913, 0.3018, 0.25]]}}, "notes_on_the_results": {"notes": ["The states at the Fermi level are averaged over about 0.1 eV. Its bands overlap so little that this average may be what gives it most of them, so they and the Sommerfeld coefficient are only rough.", "No lower state came from starting with parallel spins.", "It has no gap, as the valence and conduction bands overlap, by at least 0.08 eV.", "Its bands, in r²SCAN, touch or overlap only slightly, and that functional can close a real gap."]}, "run_times": {"relaxation_and_ground_state": ["The learned potential PET-MAD, first guess at the structure, which DFT may not use (22 atoms): 16 s on 4 vCPUs (AMD EPYC).", "r²SCAN single point, 2 runs (22 atoms): 16 s (24 k-points, spin-polarised) and 38 s (96 k-points, light settings) on 4 vCPUs.", "r²SCAN single point, 3 runs (22 atoms): from 8 s (96 k-points, spin-polarised, light settings) to 21 s (256 k-points) on 16 vCPUs, summing to 38 s.", "r²SCAN relaxation (22 atoms, 108 k-points, 6 steps): 13 s on 16 vCPUs (AMD EPYC).", "r²SCAN single point with band energies, 3 runs (22 atoms, 108 k-points): from 8 s (bands at 23 k-points) to 43 s (bands at 109 k-points) on 16 vCPUs, summing to 67 s.", "Together these used 36 vCPU-minutes."]}}